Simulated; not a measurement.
{"series": "Permittivity and gap: perovskite SrTiO₃ with n times 1 La for Sr and 1 Al for Ti, with its cations in a quasi-random order, stress-free", "what_changes": "the share", "about": "These values are gathered from the members' own records, and the series may have further members that aren't given here. A pair of members is compared in the methods that have both. The methods disagree on it if two put it in opposite orders, each by more than any stated margin, and it's otherwise too close to tell if one is within that margin. Signs are counted likewise. A percentage is null where the mean size is within the margin. Agreement between methods doesn't show that they're right.", "quantities": [{"quantity": "1000 over the mean static permittivity", "methods_and_checks": [{"for": ["n = 0"], "about": "DFT in VASP at 0 K, in small ordered cells, from structures that the learned potential PET-MAD proposed. Each functional has its own relaxations. A ferroelectric cell's permittivity is that of one frozen domain. So a dopant or strain that makes it more polar can lower it here, and yet raise it at room temperature, by bringing the Curie point nearer. No such permittivity has a check against measurements. Of the checks against measurements that bear on such cells, r²SCAN+rVV10 passed 2 and missed 2, as the members' records say. Undoped SrTiO₃ is slightly ferroelectric here in r²SCAN+rVV10 and PBEsol, but not in the LDA, so a change that undoes this can raise its permittivity. The real crystal isn't polar even when cold, because of its ions' quantum motion, which is left out here."}, {"for": ["n = 1 in 8 formula units, Sr₇LaTi₇AlO₂₄", "n = 2 in 8 formula units, Sr₆La₂Ti₆Al₂O₂₄", "n = 3 in 8 formula units, Sr₅La₃Ti₅Al₃O₂₄", "n = 4 in 8 formula units, Sr₄La₄Ti₄Al₄O₂₄"], "about": "DFT in VASP at 0 K, in small ordered cells, from structures that the learned potential PET-MAD proposed. Each functional has its own relaxations. A ferroelectric cell's permittivity is that of one frozen domain. So a dopant or strain that makes it more polar can lower it here, and yet raise it at room temperature, by bringing the Curie point nearer. No such permittivity has a check against measurements. Of the checks against measurements that bear on such cells, r²SCAN+rVV10 passed 2 and missed 3, as the members' records say. It missed the check of changes with doping and alloying. A doped cell is one arrangement in one shape of cell, either of which can decide the sign of a change. Undoped SrTiO₃ is slightly ferroelectric here in r²SCAN+rVV10 and PBEsol, but not in the LDA, so a change that undoes this can raise its permittivity. The real crystal isn't polar even when cold, because of its ions' quantum motion, which is left out here."}, {"for": ["n = 6 in 8 formula units, Sr₂La₆Ti₂Al₆O₂₄"], "about": "DFT in VASP at 0 K, in small ordered cells, from structures that the learned potential PET-MAD proposed. Each functional has its own relaxations. A ferroelectric cell's permittivity is that of one frozen domain. So a dopant or strain that makes it more polar can lower it here, and yet raise it at room temperature, by bringing the Curie point nearer. No such permittivity has a check against measurements. Of the checks against measurements that bear on such cells, r²SCAN+rVV10 passed 2 and missed 1, as the members' records say. It missed the check of changes with doping and alloying. A doped cell is one arrangement in one shape of cell, either of which can decide the sign of a change. Undoped SrTiO₃ is slightly ferroelectric here in r²SCAN+rVV10 and PBEsol, but not in the LDA, so a change that undoes this can raise its permittivity. The real crystal isn't polar even when cold, because of its ions' quantum motion, which is left out here."}], "members": [{"member": "n = 0", "note": "By formal charges, its ions' shifts give a polarisation in µC/cm² of 8.6 in r²SCAN+rVV10, 13.5 in PBEsol and 0 in the LDA. Its own record lists a doubt.", "PBEsol": 3.1, "LDA": 1.5}, {"member": "n = 1 in 8 formula units, Sr₇LaTi₇AlO₂₄", "note": "By formal charges, its ions' shifts give a polarisation in µC/cm² of 1.7 in r²SCAN+rVV10, 3.9 in PBEsol and 1.5 in the LDA. Its own record lists a doubt.", "PBEsol": 3.5, "LDA": 5.1}, {"member": "n = 2 in 8 formula units, Sr₆La₂Ti₆Al₂O₂₄", "note": "As the cell repeats, its added La and Al atoms form endless rows of sites under 4 Å apart. By formal charges, its ions' shifts give a polarisation in µC/cm² of 0.7 in r²SCAN+rVV10, 2.3 in PBEsol and 0.9 in the LDA. Its own record lists a doubt.", "PBEsol": 5.2, "LDA": 8.2}, {"member": "n = 3 in 8 formula units, Sr₅La₃Ti₅Al₃O₂₄", "note": "As the cell repeats, its added La and Al atoms form endless sheets of sites under 4 Å apart. Its own record lists a doubt.", "PBEsol": 9.4, "LDA": 14.4}, {"member": "n = 4 in 8 formula units, Sr₄La₄Ti₄Al₄O₂₄", "note": "As the cell repeats, its added La and Al atoms form an endless network of sites under 4 Å apart. By formal charges, its ions' shifts give a polarisation in µC/cm² of 1.2 in r²SCAN+rVV10, 1.4 in PBEsol and 1.4 in the LDA.", "PBEsol": 21.0, "LDA": 24.4}, {"member": "n = 6 in 8 formula units, Sr₂La₆Ti₂Al₆O₂₄", "note": "As the cell repeats, its remaining Sr and Ti atoms form endless rows of sites under 4 Å apart.", "PBEsol": 30.9, "LDA": 33.8}], "agreement": {"margin": 0.5, "all methods": {"on_each_member's_sign": {"agree": 6, "disagree": 0}, "on_each_pair's_order": {"agree": 14, "disagree": 0, "too_close_to_tell": 1}}}}, {"quantity": "the permittivity between fields of ±1 MV/cm along the most polarisable axis", "methods_and_checks": [{"for": ["n = 0"], "about": "DFT in VASP at 0 K, in small ordered cells, from structures that the learned potential PET-MAD proposed. Each functional has its own relaxations. Of the checks against measurements that bear on such cells, r²SCAN+rVV10 passed none and missed 1, as the members' records say."}, {"for": ["n = 1 in 8 formula units, Sr₇LaTi₇AlO₂₄", "n = 2 in 8 formula units, Sr₆La₂Ti₆Al₂O₂₄", "n = 3 in 8 formula units, Sr₅La₃Ti₅Al₃O₂₄", "n = 4 in 8 formula units, Sr₄La₄Ti₄Al₄O₂₄"], "about": "DFT in VASP at 0 K, in small ordered cells, from structures that the learned potential PET-MAD proposed. Each functional has its own relaxations. Of the checks against measurements that bear on such cells, r²SCAN+rVV10 passed none and missed 1, as the members' records say. A doped cell is one arrangement in one shape of cell, either of which can decide the sign of a change."}, {"for": ["n = 6 in 8 formula units, Sr₂La₆Ti₂Al₆O₂₄"], "about": "DFT in VASP at 0 K, in small ordered cells, from structures that the learned potential PET-MAD proposed. Each functional has its own relaxations. For such cells it has no check against measurements. A doped cell is one arrangement in one shape of cell, either of which can decide the sign of a change."}], "members": [{"member": "n = 0", "note": "The field switches it in r²SCAN+rVV10 and PBEsol. Its own record lists a doubt.", "PBEsol": 267.0, "LDA": 195.0}, {"member": "n = 1 in 8 formula units, Sr₇LaTi₇AlO₂₄", "note": "Its own record lists a doubt.", "PBEsol": 154.0, "LDA": 120.0}, {"member": "n = 2 in 8 formula units, Sr₆La₂Ti₆Al₂O₂₄", "note": "As the cell repeats, its added La and Al atoms form endless rows of sites under 4 Å apart. The field switches it in PBEsol. Its own record lists a doubt.", "PBEsol": 141.0, "LDA": 110.0}, {"member": "n = 3 in 8 formula units, Sr₅La₃Ti₅Al₃O₂₄", "note": "As the cell repeats, its added La and Al atoms form endless sheets of sites under 4 Å apart. Its own record lists a doubt.", "PBEsol": 112.0, "LDA": 84.4}, {"member": "n = 4 in 8 formula units, Sr₄La₄Ti₄Al₄O₂₄", "note": "As the cell repeats, its added La and Al atoms form an endless network of sites under 4 Å apart.", "PBEsol": 47.1, "LDA": 40.9}, {"member": "n = 6 in 8 formula units, Sr₂La₆Ti₂Al₆O₂₄", "note": "As the cell repeats, its remaining Sr and Ti atoms form endless rows of sites under 4 Å apart.", "PBEsol": 37.0, "LDA": 33.3}], "agreement": {"margin": 5.8, "all methods": {"on_each_member's_sign": {"agree": 6, "disagree": 0}, "on_each_pair's_order": {"agree": 15, "disagree": 0}}}}, {"quantity": "the gap, in eV", "methods_and_checks": [{"for": ["n = 0"], "about": "DFT in VASP at 0 K, in small ordered cells, from structures that the learned potential PET-MAD proposed. Each functional has its own relaxations, but for the hybrids and any G₀W₀, which are on the r²SCAN+rVV10 structures. Of the checks against measurements that bear on such cells, HSE06 passed 1 and missed none, as the members' records say."}, {"for": ["n = 1 in 8 formula units, Sr₇LaTi₇AlO₂₄", "n = 2 in 8 formula units, Sr₆La₂Ti₆Al₂O₂₄", "n = 3 in 8 formula units, Sr₅La₃Ti₅Al₃O₂₄", "n = 4 in 8 formula units, Sr₄La₄Ti₄Al₄O₂₄", "n = 6 in 8 formula units, Sr₂La₆Ti₂Al₆O₂₄"], "about": "DFT in VASP at 0 K, in small ordered cells, from structures that the learned potential PET-MAD proposed. Each functional has its own relaxations, but for the hybrids and any G₀W₀, which are on the r²SCAN+rVV10 structures. Of the checks against measurements that bear on such cells, HSE06 passed 1 and missed none, as the members' records say. A doped cell is one arrangement in one shape of cell, either of which can decide the sign of a change."}], "members": [{"member": "n = 0", "note": "Its own record lists a doubt.", "PBEsol": 2.12, "LDA": 1.98, "HSE06": 3.49, "dielectric-dependent hybrid": 3.42}, {"member": "n = 1 in 8 formula units, Sr₇LaTi₇AlO₂₄", "note": "Its own record lists a doubt.", "PBEsol": 1.99, "LDA": 1.96, "HSE06": 3.44, "dielectric-dependent hybrid": 3.43}, {"member": "n = 2 in 8 formula units, Sr₆La₂Ti₆Al₂O₂₄", "note": "As the cell repeats, its added La and Al atoms form endless rows of sites under 4 Å apart. Its own record lists a doubt.", "PBEsol": 1.92, "LDA": 1.91, "HSE06": 3.38, "dielectric-dependent hybrid": 3.43}, {"member": "n = 3 in 8 formula units, Sr₅La₃Ti₅Al₃O₂₄", "note": "As the cell repeats, its added La and Al atoms form endless sheets of sites under 4 Å apart. Its own record lists a doubt.", "PBEsol": 1.98, "LDA": 1.97, "HSE06": 3.45, "dielectric-dependent hybrid": 3.55}, {"member": "n = 4 in 8 formula units, Sr₄La₄Ti₄Al₄O₂₄", "note": "As the cell repeats, its added La and Al atoms form an endless network of sites under 4 Å apart.", "PBEsol": 2.41, "LDA": 2.41, "HSE06": 3.91, "dielectric-dependent hybrid": 4.09}, {"member": "n = 6 in 8 formula units, Sr₂La₆Ti₂Al₆O₂₄", "note": "As the cell repeats, its remaining Sr and Ti atoms form endless rows of sites under 4 Å apart.", "PBEsol": 2.78, "LDA": 2.79, "HSE06": 4.3, "dielectric-dependent hybrid": 4.58}], "agreement": {"margin": 0.02, "all methods": {"on_each_member's_sign": {"agree": 6, "disagree": 0}, "on_each_pair's_order": {"agree": 10, "disagree": 1, "too_close_to_tell": 4}}}}]}